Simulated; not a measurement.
{"formula": "C24H22Cl2CoN6O2", "space_group": "P-1", "property": "band gap and magnetic moments under pressure", "method": {"name": "r²SCAN+rVV10, from cells of slightly less and more volume with the shape and atoms relaxed, at 0 K", "program": "dft", "known_error": "In our tests of r²SCAN on nine mostly stiff crystals without moments, the gap's dE/d ln V was on average 1.0 eV from the measured one and its dE/dP 7 meV per GPa, though a soft crystal's error per GPa can be many times that, and those tests say nothing of a magnet's slopes."}, "notes": ["Its molecules, chains or layers are only weakly bound to one another, so the modulus, and any slope per GPa, is rough.", "The remaining notes are on the crystal's structure and ground state.", "Without a U, the gap in r²SCAN+rVV10 of a compound with moments on an open d shell can be several times too narrow.", "r²SCAN+rVV10 can choose the wrong magnetic order, or give one to a crystal that really has none."], "caution": "Some of these results are doubtful; see the notes after them.", "structure": {"cell": {"a": 7.754, "b": 8.623, "c": 8.824, "alpha": 85.66, "beta": 80.07, "gamma": 82.42}, "sites": [["Co", "1a", 0, 0, 0], ["C", "2i", 0.0994, 0.1198, 0.6542], ["C", "2i", 0.1308, 0.6747, 0.8582], ["C", "2i", 0.1983, 0.1873, 0.5261], ["C", "2i", 0.2036, 0.6919, 0.0963], ["C", "2i", 0.2007, 0.5181, 0.8539], ["C", "2i", 0.2732, 0.535, 0.1043], ["C", "2i", 0.2724, 0.446, 0.9789], ["C", "2i", 0.3369, 0.0746, 0.7805], ["C", "2i", 0.3474, 0.4807, 0.2478], ["C", "2i", 0.3751, 0.1992, 0.5265], ["C", "2i", 0.4449, 0.1385, 0.657], ["C", "2i", 0.4939, 0.2707, 0.3944], ["O", "2i", 0.3518, 0.5747, 0.345], ["N", "2i", 0.1318, 0.7616, 0.9779], ["N", "2i", 0.1643, 0.0667, 0.7825], ["N", "2i", 0.4127, 0.3283, 0.2624], ["H", "2i", 0.0373, 0.8946, 0.3455], ["H", "2i", 0.0708, 0.7347, 0.7643], ["H", "2i", 0.1375, 0.2273, 0.4263], ["H", "2i", 0.1999, 0.4538, 0.7531], ["H", "2i", 0.2091, 0.7638, 0.1897], ["H", "2i", 0.326, 0.3234, 0.9768], ["H", "2i", 0.3887, 0.0284, 0.8834], ["H", "2i", 0.3803, 0.2491, 0.1957], ["H", "2i", 0.3941, 0.8168, 0.6425], ["H", "2i", 0.4175, 0.859, 0.3361], ["H", "2i", 0.4539, 0.6323, 0.5633], ["Cl", "2i", 0.2183, 0.0618, 0.1462]], "relaxed_in": "r²SCAN+rVV10", "starting_structure": "a measured one from the Crystallography Open Database"}, "values": {"gap_slope_with_pressure_meV_per_GPa": -61.2, "gap_slope_with_log_volume_eV": 0.68, "least_direct_gap_slope_with_log_volume_eV": 0.73, "log_moment_slope_with_log_volume": 0.01, "hydrostatic_bulk_modulus_GPa": 11.2}, "ground_state": {"method": "r²SCAN+rVV10", "program": "dft", "energy_above_hull_meV_per_atom": 202, "band_gap_eV": 1.64, "magnetic_order": "ferromagnetic", "kind_of_order_is_decided_in_this_method": false}, "notes_on_the_results": {"notes": ["With 2% less and more volume (steps of 0.02 in ln V), and the shape and atoms relaxed, in the same magnetic order, the pressure changes by +0.24 and −0.21 GPa, which is a bulk modulus of 11.2 GPa. Each 1% of volume changes a by 0.49%, b by 0.08% and c by 0.41%, and the angles too.", "The r²SCAN+rVV10 gap changes by −14 meV when squeezed and by +14 meV when stretched, so dE/d ln V is 0.68 eV and dE/dP is −61.2 meV per GPa.", "The least direct gap changes by −15 meV when squeezed and by +15 meV when stretched, so its dE/d ln V is 0.73 eV and its dE/dP is −65.4 meV per GPa.", "The integral of the spin density's size, which is 0.06 μB per atom, changes by −0.03% when squeezed and by +0.02% when stretched, so d ln m/d ln V is 0.01. The net moment doesn't change.", "A slope of under 1 eV in the volume is within the method's error, so even its sign is unsure.", "The remaining notes are on the crystal's structure and ground state.", "Its volume ends 6% smaller than in the measured structure from which it began. The calculation leaves out thermal and zero-point expansion.", "The magnetic order is undecided, since the lowest states are too close to rank with confidence. The spins lie 7.8 Å or more apart and hardly couple, so they would be paramagnetic at all but the lowest temperatures.", "With one of its ions in another spin state, the crystal lies about as low, and the real one may be in that state. With one of its ions in another spin state, the crystal lies lower than in the state to which the values belong."]}, "run_times": {"this_property": ["r²SCAN+rVV10 relaxation in a fixed cell, 11 runs (57 atoms, 72 k-points, spin-polarised): from 2.2 min (2 steps) to 7.2 min (10 steps) on 16 vCPUs (AMD EPYC), summing to 52 min.", "r²SCAN+rVV10 single point with band energies, 3 runs (57 atoms, 72 k-points, spin-polarised): from 95 s to 2.9 min (both of those: bands at 58 k-points) on 16 vCPUs, summing to 6.1 min.", "Together these used 15 vCPU-hours."]}}